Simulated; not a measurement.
{"formula": "AgTaO3", "space_group": "P4/mbm", "property": "lattice thermal conductivity", "of": {"temperature_K": 300}, "method": {"name": "harmonic phonons by finite displacements in r²SCAN", "program": "Our DFT code for the forces and phonopy 4.13 for the interpolation, with our own scripts for the force constants and sums", "known_error": "In our tests of r²SCAN, 11 of 136 crystals with a measured structure had an imaginary mode, and in 7 crystals whose lowest mode was at 20i to 73i cm⁻¹, VASP's lay within 9 cm⁻¹ of it."}, "notes": ["The values leave out spin–orbit coupling.", "The remaining notes are on the crystal's structure and ground state.", "r²SCAN puts Cu's and Ag's filled d levels too high, so such a compound's gap is typically 0.8 to 1.5 eV too narrow, and can close."], "caution": "Some of these results are doubtful; see the notes after them.", "structure": {"cell": {"a": 5.537, "c": 3.964}, "sites": [["Ag", "2c", 0, 0.5, 0.5], ["Ta", "2a", 0, 0, 0], ["O", "2b", 0, 0, 0.5], ["O", "4g", 0.2044, 0.7044, 0]], "relaxed_in": "r²SCAN", "starting_structure": "a calculated one from the Open Quantum Materials Database"}, "values": {"conductivity_W_per_m_K": null}, "ground_state": {"method": "r²SCAN", "program": "our DFT code", "energy_above_hull_meV_per_atom": 2, "magnetic_order": "none"}, "notes_on_the_results": {"notes": ["No conductivity was calculated, since the Boltzmann equation needs every phonon to be real.", "There are imaginary modes at 3 of the 7 wavevectors that were calculated. The lowest calculated mode is 69i cm⁻¹ at Z. It has 97% of its kinetic energy on O. O moves furthest. So the crystal would distort at 0 K, unless zero-point motion prevents it. Heat can make such a structure stable, which harmonic phonons can't show."]}, "run_times": {"this_property": ["Our DFT code, r²SCAN single point, 9 runs (10 atoms, 256 k-points): 13 to 31 s each on 4 vCPUs (AMD EPYC), summing to 4.1 min.", "Our DFT code, r²SCAN single point, 27 runs: from 15 s (20 atoms, 128 k-points) to 69 s (40 atoms, 64 k-points) on 16 vCPUs (AMD EPYC), summing to 13 min.", "Our DFT code, r²SCAN DFPT permittivity and Born charges with their ground state (10 atoms, 175 k-points, further k-points of its own for the field's response): 11 s on 16 vCPUs (AMD EPYC).", "phonopy, phonon spectrum and thermal properties from given force constants (10 atoms): 2 s on 4 vCPUs (Intel Xeon).", "phonopy, phonon density of states from given force constants (10 atoms): 2 s on 4 vCPUs (Intel Xeon).", "Together these used 3.7 vCPU-hours."]}}